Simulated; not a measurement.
{"formula": "LaScAl2", "space_group": "P4/mmm", "property": "plasma frequency and Fermi velocity", "method": {"name": "r²SCAN", "program": "The DFT code and BoltzTraP2 26.3.1", "known_error": "In our tests on 28 metals, its plasma frequencies missed the measured ones by 13% in the median and were mostly too high, most of all in the magnets Fe and FeSn, at 1.7 and 2.6 times the measured."}, "notes": ["BoltzTraP2 interpolated the bands from 500 irreducible k-points. The sums over the Fermi surface are at 300 K, without spin–orbit coupling. The plasma frequency is Drude's, unscreened. All electrons are taken to have one mean free path λ, which isn't calculated. Correlations that make electrons heavier are left out."], "values": {"plasma_frequency_eV": 3.82, "rms_fermi_velocity_1e5_m_per_s": 5.25, "resistivity_times_mean_free_path_1e-16_ohm_m2": 18.7, "lowest_plasma_frequency_eV": 3.39, "highest_plasma_frequency_eV": 4.02, "resistivity_times_mean_free_path_along_best_axis_1e-16_ohm_m2": 17.1, "resistivity_times_mean_free_path_along_worst_axis_1e-16_ohm_m2": 22.9}, "structure": {"cell": {"a": 3.586, "c": 7.236}, "sites": [["La", "1a", 0, 0, 0], ["Sc", "1b", 0, 0, 0.5], ["Al", "2h", 0.5, 0.5, 0.2952]], "relaxed_in": "r²SCAN", "starting_structure": "a calculated one from the Alexandria database"}, "ground_state": {"method": "r²SCAN", "program": "dft", "energy_above_hull_meV_per_atom": 51, "magnetic_order": "none"}, "notes_on_the_results": {"notes": ["The plasma frequency is 4.02 eV in the ab plane and 3.39 along c, with a root mean square of 3.82. On their own k-mesh, these sums have 0.47 states per eV and atom at the Fermi level.", "The resistivity times λ is 17.1 × 10⁻¹⁶ Ω m² in the ab plane and 22.9 along c, with a harmonic mean of 18.7."]}, "run_times": {"this_property": ["r²SCAN single point with band energies, 5 runs (4 atoms, 486 k-points): from 7 s (bands at 90 k-points) to 12 s (bands at 320 k-points) on 4 vCPUs (AMD EPYC), summing to 51 s.", "BoltzTraP2, band interpolation and Boltzmann transport, 3 runs (4 atoms, 4 bands): from 4 s (90 irreducible k-points) to 6 s (500 irreducible k-points) on 4 vCPUs (AMD EPYC), summing to 14 s.", "Together these used 4.3 vCPU-minutes."]}}